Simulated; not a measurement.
{"formula": "Ba3Sr2Mg2", "space_group": "R-3m", "property": "plasma frequency and Fermi velocity", "method": {"name": "r²SCAN", "program": "The DFT code and BoltzTraP2 26.3.1", "known_error": "In our tests on 28 metals, its plasma frequencies missed the measured ones by 13% in the median and were mostly too high, most of all in the magnets Fe and FeSn, at 1.7 and 2.6 times the measured."}, "notes": ["BoltzTraP2 interpolated the bands from 2018 irreducible k-points. The sums over the Fermi surface are at 300 K, without spin–orbit coupling, averaged over magnetic domains. The plasma frequency is Drude's, unscreened. All electrons are taken to have one mean free path λ, which isn't calculated. Correlations that make electrons heavier are left out.", "These are the figures of the magnetic order that is given, and can change much with that order."], "caution": "The crystal's structure or ground state is in some doubt; see the notes after the results.", "values": {"plasma_frequency_eV": 1.42, "rms_fermi_velocity_1e5_m_per_s": 1.87, "resistivity_times_mean_free_path_1e-16_ohm_m2": 49.8, "lowest_plasma_frequency_eV": 1.37, "highest_plasma_frequency_eV": 1.53, "resistivity_times_mean_free_path_along_best_axis_1e-16_ohm_m2": 44.6, "resistivity_times_mean_free_path_along_worst_axis_1e-16_ohm_m2": 52.8}, "structure": {"cell": {"a": 6.386, "c": 28.219}, "sites": [["Ba", "3a", 0, 0, 0], ["Ba", "6c", 0, 0, 0.1474], ["Sr", "6c", 0, 0, 0.4111], ["Mg", "6c", 0, 0, 0.2756]], "relaxed_in": "r²SCAN", "starting_structure": "a calculated one from the Alexandria database"}, "ground_state": {"method": "r²SCAN", "program": "dft", "energy_above_hull_meV_per_atom": 70, "magnetic_order": "antiferromagnetic"}, "notes_on_the_results": {"notes": ["The plasma frequency is 1.37 eV in the ab plane and 1.53 along c, with a root mean square of 1.42. On their own k-mesh, these sums have 1.06 states per eV and atom at the Fermi level.", "The resistivity times λ is 52.8 × 10⁻¹⁶ Ω m² in the ab plane and 44.6 along c, with a harmonic mean of 49.8.", "The remaining notes are on the crystal's structure and ground state.", "Only some starts reach its moments, and DFT often gives such a metal moments that the real one lacks, so this one's may not be real.", "In its magnetic order, a distortion strains the crystal by up to 0.8% and shifts atoms by up to 0.02 Å, which is averaged out in the structure that is given."]}, "run_times": {"this_property": ["r²SCAN single point with band energies, 11 runs (14 atoms, 196 k-points, spin-polarised): from 60 s (bands at 36 k-points) to 3.0 min (bands at 673 k-points) on 16 vCPUs (AMD EPYC), summing to 24 min.", "BoltzTraP2, band interpolation and Boltzmann transport, 5 runs (14 atoms, 20 bands): from 3 s (36 irreducible k-points) to 19 s (2,018 irreducible k-points) on 4 vCPUs (Intel Xeon), summing to 33 s.", "Together these used 6.5 vCPU-hours."]}}